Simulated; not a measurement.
{"formula": "C14H12CuN4O4", "space_group": "P2_1/c", "property": "magnetic ordering temperature, exchange couplings and magnons", "method": {"name": "r²SCAN+rVV10 fit to collinear orders' energies, with a classical Monte Carlo", "program": "The DFT code and UppASD 6.0.2", "known_error": "Our tests had too few crystals with such spins to give its error."}, "notes": ["These values belong to the calculated collinear order, which may well not be the real one, and another order would have others.", "The couplings are from the energies of collinear orders, with the relaxed crystal held. 13 runs were made, in cells of up to 140 atoms. The k-meshes have 8 to 16 points.", "This fit gave KCuF₃ five times its measured temperature, so with spins on Cu its temperatures may be far too high.", "The Curie–Weiss temperature is much rougher than an ordering temperature, and can have the wrong sign where couplings compete.", "A coupling's neighbours are the number of such pairs that an atom of its first site has, on average.", "With the same couplings, quantum spins S would have mean-field and Curie–Weiss temperatures (S + 1)/S times as large as these classical ones.", "The remaining notes are on the crystal's structure and ground state.", "r²SCAN binds monovalent Cu in oxides too weakly against divalent Cu and the metal, by about 0.1 eV for each Cu atom in our test against measurement. So it makes Cu₂O unstable against CuO and Cu, though the real one is stable.", "Without a U, the gap in r²SCAN+rVV10 of a compound with moments on an open d shell can be several times too narrow.", "r²SCAN+rVV10 can choose the wrong magnetic order, or give one to a crystal that really has none."], "caution": "Some of these results are doubtful; see the notes after them.", "values": {"curie_temperature_K": 0.16, "mean_field_temperature_K": 0.38, "curie_weiss_temperature_K": 0.38, "model_keeps_the_order": true, "magnon_bandwidth_meV": 0.4, "mean_spins_with_what_they_induce_μB": {"Cu": 1.0}, "chief_couplings": [{"pair": "Cu–Cu", "distance_Å": 6.65, "neighbours": 4, "J_meV": 0.02}]}, "structure": {"cell": {"a": 8, "b": 10.231, "c": 8.489, "beta": 107.49}, "sites": [["Cu", "2a", 0, 0, 0], ["C", "4e", 0.0422, 0.2421, 0.9134], ["C", "4e", 0.2291, 0.5019, 0.2867], ["C", "4e", 0.3206, 0.0026, 0.4769], ["C", "4e", 0.3266, 0.6417, 0.4854], ["C", "4e", 0.384, 0.0369, 0.3478], ["C", "4e", 0.4346, 0.6502, 0.3883], ["C", "4e", 0.4365, 0.5329, 0.1286], ["O", "4e", 0.0525, 0.6457, 0.6567], ["O", "4e", 0.1402, 0.2436, 0.0575], ["N", "4e", 0.1997, 0.5489, 0.4212], ["N", "4e", 0.3696, 0.5618, 0.2615], ["H", "4e", 0.0321, 0.1717, 0.3327], ["H", "4e", 0.1596, 0.0769, 0.7097], ["H", "4e", 0.1808, -0.0004, 0.4579], ["H", "4e", 0.2947, 0.0652, 0.2294], ["H", "4e", 0.3301, 0.6944, 0.596], ["H", "4e", 0.451, 0.2092, 0.103]], "relaxed_in": "r²SCAN+rVV10", "starting_structure": "a measured one from the Crystallography Open Database"}, "ground_state": {"method": "r²SCAN+rVV10", "program": "dft", "energy_above_hull_meV_per_atom": 240, "magnetic_order": "ferromagnetic", "kind_of_order_is_decided_in_this_method": false}, "notes_on_the_results": {"notes": ["They are fitted to E = −Σ J e·e over pairs of unit vectors, so a positive J favours parallel spins. There are 4 couplings, out to 9.4 Å, which take in those of longer bonds. Of the couplings, 3 are too small to tell from none, and taken as none. The fit misses the energies by 0.00 meV per spin, where those energies span 0.10 meV per spin.", "All of one atom's couplings add up to: Cu +0.10 meV.", "In the model this order is stable against every small turn, so no spiral, canting or other order lies lower.", "In one direction its order has next to no stiffness, since its layers or chains are hardly coupled or since couplings cancel, and a lone layer or chain of such spins never quite orders. So the Monte Carlo's figure is only an estimate: the temperature at which the order spreads across the finite sample that was simulated, or across one of its layers. Whether and where the real crystal orders would depend on its anisotropy and on quantum fluctuations, which are left out.", "The magnons are from linear spin-wave theory without anisotropy, and some spins twist almost freely, at least in one direction, so no stiffness is given for the long waves.", "The remaining notes are on the crystal's structure and ground state.", "The magnetic order is undecided, since the lowest states are too close to rank with confidence."]}, "run_times": {"this_property": ["r²SCAN+rVV10 single point, 13 runs (spin-polarised): from 21 s (70 atoms, 16 k-points) to 46 s (140 atoms, 12 k-points) on 16 vCPUs (AMD EPYC), summing to 6.8 min.", "UppASD, classical Heisenberg Monte Carlo temperature scan with the model's ground state and spin waves (2 spins and 4 couplings per cell, supercells of some thousands of spins): 22 s on 16 vCPUs (Intel Xeon).", "Together these used 1.9 vCPU-hours."]}}